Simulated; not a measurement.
{"material": "amorphous SiO₂/largely crystalline HfO₂ with an oxide layer of 50% Ga and 50% Gd", "family": "dipole layers between amorphous silica and largely crystalline hafnia", "design": {"dopant": "Ga", "codopant": "Gd", "share": 50}, "added_cations_1e14_per_cm2": {"Ga": 3.63, "Gd": 3.63}, "method": "Learned potentials made this structure. NEP89 quenched the two films, and PET-MAD relaxed them, and then, with every mass set to 25 u, melted the middle of the stack at 5000 K, held it at 3200 K for 4.5 ps, cooled it to 1400 K in 9 ps and then to 100 K, and relaxed it. r²SCAN in VASP at 420 eV (PAW, Γ point, dipole correction) then relaxed it for up to 12 steps, towards 0.12 eV/Å. Atoms tagged 0 stayed where the potentials put them, and those tagged 2 moved as one body. A threshold shift is the vacuum step of a blank, which is the same stack with a layer of HfO₂, less this stack's. The learned potential is poor for open 4f shells, so it melted Y in place of Gd, and only the DFT relaxation tells the two apart. There Gd is trivalent, with its 4f electrons held in the core, so their levels are left out of the gap. Our DFT code has no PAW file of Eu, Gd or Yb with 4f in the core, so VASP calculated these cells. The undoped ones are our DFT code's.", "check_against_measurements": "This method missed its check: for six elements, differences between mean shifts were 0.32 V off, where 0.25 was allowed and predicting no change gives 0.44. That supports a large change's direction, and not its size. The other quantities are unchecked. No measured shift was compared for Ga. Measured with Gd alone, in other stacks: about −0.35 V from a cap of unknown dose, though +0.11 V without the gate's silicon overlayer (Caraveo-Frescas et al., Applied Physics Letters, 2012).", "limits": "There is no silicon channel, gate metal or fixed charge, and the layer was put at the interface by hand. The potentials have no explicit long-range electrostatics. PET-MAD's energies favour large dipoles more than r²SCAN's do, so it probably exaggerates differences between layers. The slab's free faces can set its gap. The melt's height is fixed by an assumed volume for each oxide, which the added thickness mostly repeats.", "note": "This is one small glass. Its step scatters from glass to glass by 0.6 to 1.2 V, depending on the layer, so only the mean of many is a prediction. A state's shares are of its weight inside VASP's PAW spheres, and another division would give other shares.", "zero_of_the_shifts": "The blank only adds HfO₂ to HfO₂, which should shift nothing, yet its vacuum step lies 0.26 ± 0.05 V from that of the stack with no layer, for an unknown cause. So the zero of these shifts is unsure by about that much, and those from the blank were mostly more negative than the measured ones. This layer's mean shift is negative from the blank and positive from the stack with no layer, so the calculation doesn't show which way it moves a threshold.", "threshold_shift_of_all_cells_V": {"mean": -0.247, "standard_error": 0.072, "cells": 127, "mean_from_the_stack_with_no_layer": 0.017}, "r2SCAN": {"vacuum_step_hafnia_less_silica_eV": -1.515, "slab_gap_eV": 4.394, "highest_filled_state_shares": {"O": 0.93, "Si": 0.0, "Hf": 0.04, "Gd": 0.01, "Ga": 0.02}, "lowest_empty_state_shares": {"O": 0.15, "Si": 0.0, "Hf": 0.84, "Gd": 0.0, "Ga": 0.0}, "threshold_shift_V": 0.149, "largest_force_left_eV_per_angstrom": 0.28, "dopants": {"Ga": {"effective_coordination_number": 3.84, "oxygen_bond_angstrom": 1.864, "share_of_its_oxygens_on_Si": 0.33, "share_of_its_oxygens_on_Hf": 0.67}, "Gd": {"effective_coordination_number": 5.74, "oxygen_bond_angstrom": 2.319, "share_of_its_oxygens_on_Si": 0.39, "share_of_its_oxygens_on_Hf": 0.61}}, "Si_O_Si_bridges": 42, "oxygens_on_one_Si": 12, "O_O_bonds": 0}, "structure_from_the_learned_potentials": {"cell_angstrom": [10.5, 10.5, 29.0], "elements": "O O O O O Si Si O Si Si Si Si O O O O O O Si O O O Si O Si Si O Si Si O O O O O O Si O O O O Si O O O O Si Si Si O O O Si Si Si O O O O O O O Si O O O Si O O Si Si O O Hf O O O Hf Hf O O O O Hf O O Hf O O Hf O Hf O O O Hf O O O O O Hf Hf O O O O O O O Hf O O O O O O O Hf Hf Hf Hf O O O O O Hf O O Hf Hf O O Hf Hf O O Hf Hf O Hf Hf O O O Gd Gd O Ga O Ga O O Ga O O O Ga O Gd O Gd O O", "tags": "00011101110100101100001110110011101000110001010010101100001001111000111112211211212111211122221112222112222221121112112221112222221211211211122111111111111111111111", "positions_angstrom": [[0.65, 7.372, 8.71], [7.923, 1.244, 8.938], [8.606, 9.774, 5.925], [1.148, 3.458, 11.871], [9.529, 5.506, 15.506], [7.716, 6.917, 10.11], [7.054, 9.508, 6.368], [6.773, 7.97, 10.877], [8.108, 2.823, 9.308], [6.724, 9.041, 12.131], [3.577, 5.791, 7.3], [2.531, 8.416, 14.47], [9.646, 9.429, 8.233], [1.666, 3.479, 5.373], [9.147, 7.609, 10.206], [0.365, 2.667, 7.472], [1.988, 5.836, 11.176], [3.934, 7.346, 10.549], [6.63, 6.561, 7.103], [2.725, 1.775, 6.995], [2.504, 6.864, 6.701], [7.392, 6.573, 8.548], [0.987, 1.984, 15.69], [0.8, 2.038, 14.09], [8.908, 4.397, 11.497], [6.426, 0.661, 8.676], [5.589, 0.658, 10.063], [1.068, 5.038, 12.204], [10.016, 9.482, 6.665], [9.395, 3.806, 5.601], [9.294, 3.454, 10.205], [7.485, 8.459, 13.411], [8.24, 3.568, 12.685], [0.58, 0.2, 6.482], [10.455, 0.894, 16.31], [1.262, 1.297, 7.485], [8.175, 3.65, 7.914], [7.003, 2.709, 5.674], [6.869, 2.804, 10.461], [5.1, 9.184, 12.273], [0.353, 3.848, 6.325], [1.536, 0.612, 8.913], [5.041, 6.431, 7.392], [5.901, 2.117, 12.64], [3.737, 4.37, 6.555], [3.74, 8.563, 11.606], [5.783, 1.675, 5.984], [3.136, 2.977, 5.99], [10.042, 5.451, 11.859], [4.432, 2.27, 5.256], [1.404, 9.576, 14.424], [7.929, 3.869, 6.327], [3.346, 5.825, 10.304], [1.656, 0.001, 10.443], [6.676, 9.743, 7.941], [6.801, 7.912, 6.198], [5.627, 1.62, 7.618], [6.175, 0.134, 5.542], [2.912, 8.072, 12.93], [0.434, 5.36, 6.942], [0.163, 8.031, 6.248], [10.23, 8.482, 9.426], [0.46, 9.406, 10.519], [7.3, 0.077, 11.81], [3.043, 9.728, 10.72], [0.928, 6.899, 7.154], [2.892, 5.455, 8.732], [7.207, 5.324, 6.216], [6.406, 1.37, 11.308], [1.729, 2.238, 12.739], [3.201, 2.563, 13.317], [1.539, 1.018, 11.69], [1.104, 5.358, 15.69], [1.41, 0.154, 21.731], [10.154, 8.259, 23.741], [6.826, 4.084, 19.616], [6.625, 7.88, 18.274], [3.157, 1.57, 22.214], [10.267, 9.321, 19.661], [8.318, 9.076, 18.152], [6.658, 0.201, 23.685], [1.157, 8.92, 17.441], [10.155, 6.819, 22.217], [6.613, 4.725, 14.374], [1.419, 1.041, 18.534], [8.398, 5.324, 19.66], [4.905, 7.934, 21.927], [3.102, 6.162, 19.953], [10.294, 2.283, 18.362], [3.068, 9.277, 19.488], [4.906, 9.407, 23.316], [8.417, 5.405, 21.731], [3.156, 0.201, 23.687], [8.403, 7.931, 21.929], [3.106, 2.241, 18.304], [3.468, 1.415, 20.088], [2.58, 1.706, 16.151], [6.652, 8.26, 23.744], [4.906, 2.685, 21.924], [6.658, 5.45, 23.686], [4.906, 4.156, 23.314], [1.252, 5.336, 19.554], [9.946, 1.399, 20.149], [10.159, 5.45, 23.691], [3.156, 5.452, 23.689], [3.157, 8.261, 23.741], [8.417, 0.154, 21.731], [1.408, 5.404, 21.732], [10.158, 0.199, 23.689], [10.024, 7.94, 18.134], [2.88, 4.397, 15.912], [8.407, 2.682, 21.929], [1.066, 6.286, 17.785], [9.884, 4.087, 19.233], [5.017, 6.527, 18.012], [1.406, 7.932, 21.93], [6.647, 6.606, 20.051], [4.973, 5.32, 19.565], [3.155, 6.821, 22.216], [6.654, 6.821, 22.217], [1.407, 9.406, 23.316], [6.912, 7.522, 16.133], [7.355, 3.708, 16.782], [7.676, 5.471, 10.951], [4.911, 0.158, 21.73], [10.158, 3.009, 23.738], [8.407, 9.405, 23.316], [6.655, 3.011, 23.74], [1.409, 2.682, 21.927], [1.409, 4.155, 23.316], [8.361, 0.012, 19.63], [3.159, 3.01, 23.74], [8.318, 6.418, 17.979], [7.657, 5.558, 15.898], [6.656, 1.572, 22.215], [10.111, 6.625, 20.019], [6.581, 9.281, 19.874], [8.41, 4.156, 23.315], [4.866, 10.342, 19.602], [6.62, 1.331, 20.036], [6.529, 2.602, 18.305], [10.158, 1.569, 22.214], [4.908, 5.406, 21.73], [1.823, 3.585, 18.931], [0.449, 3.301, 16.5], [5.062, 0.072, 15.954], [6.024, 4.336, 12.183], [1.34, 5.239, 13.754], [0.389, 9.65, 15.896], [5.091, 9.158, 17.777], [7.82, 8.884, 15.174], [7.116, 0.119, 15.32], [2.058, 7.178, 15.444], [1.437, 10.142, 19.785], [4.978, 1.176, 17.946], [9.483, 8.503, 15.944], [4.45, 4.827, 10.882], [3.629, 3.024, 15.04], [8.37, 1.534, 18.157], [3.174, 7.875, 17.485], [3.754, 8.941, 15.428], [7.2, 2.485, 14.584], [4.621, 3.652, 18.513], [5.227, 2.228, 15.398]]}, "structure_after_r2SCAN": {"cell_angstrom": [10.5, 10.5, 29.0], "elements": "O O O O O Si Si O Si Si Si Si O O O O O O Si O O O Si O Si Si O Si Si O O O O O O Si O O O O Si O O O O Si Si Si O O O Si Si Si O O O O O O O Si O O O Si O O Si Si O O Hf O O O Hf Hf O O O O Hf O O Hf O O Hf O Hf O O O Hf O O O O O Hf Hf O O O O O O O Hf O O O O O O O Hf Hf Hf Hf O O O O O Hf O O Hf Hf O O Hf Hf O O Hf Hf O Hf Hf O O O Gd Gd O Ga O Ga O O Ga O O O Ga O Gd O Gd O O", "tags": "00011101110100101100001110110011101000110001010010101100001001111000111112211211212111211122221112222112222221121112112221112222221211211211122111111111111111111111", "positions_angstrom": [[0.65, 7.372, 8.71], [7.923, 1.244, 8.938], [8.606, 9.774, 5.925], [1.323, 3.552, 11.477], [9.168, 5.608, 15.125], [7.697, 6.953, 10.088], [7.054, 9.508, 6.368], [6.716, 8.08, 10.676], [8.074, 2.826, 9.302], [6.65, 9.084, 11.966], [3.577, 5.791, 7.3], [2.085, 8.418, 14.102], [9.646, 9.429, 8.233], [1.666, 3.479, 5.373], [9.143, 7.611, 10.222], [0.365, 2.667, 7.472], [1.815, 6.067, 11.061], [4.039, 7.236, 10.517], [6.63, 6.561, 7.103], [2.725, 1.775, 6.995], [2.504, 6.864, 6.701], [7.392, 6.573, 8.548], [0.57, 2.021, 15.212], [0.629, 2.211, 13.619], [8.773, 4.415, 11.519], [6.426, 0.661, 8.676], [5.531, 0.669, 10.028], [1.023, 5.057, 12.014], [10.016, 9.482, 6.665], [9.395, 3.806, 5.601], [9.207, 3.462, 10.25], [7.411, 8.414, 13.191], [8.111, 3.586, 12.71], [0.58, 0.2, 6.482], [9.916, 0.931, 15.546], [1.262, 1.297, 7.485], [8.175, 3.65, 7.914], [7.003, 2.709, 5.674], [6.792, 2.82, 10.412], [5.028, 9.201, 12.176], [0.353, 3.848, 6.325], [1.536, 0.612, 8.913], [5.041, 6.431, 7.392], [5.777, 2.111, 12.594], [3.737, 4.37, 6.555], [3.725, 8.519, 11.458], [5.783, 1.675, 5.984], [3.136, 2.977, 5.99], [9.962, 5.407, 11.843], [4.432, 2.27, 5.256], [0.851, 9.431, 13.861], [7.929, 3.869, 6.327], [3.22, 5.827, 10.29], [1.698, -0.042, 10.381], [6.676, 9.743, 7.941], [6.801, 7.912, 6.198], [5.627, 1.62, 7.618], [6.175, 0.134, 5.542], [2.772, 8.061, 12.688], [0.434, 5.36, 6.942], [0.163, 8.031, 6.248], [10.23, 8.484, 9.435], [0.463, 9.414, 10.527], [7.251, 0.118, 11.737], [3.057, 9.612, 10.483], [0.928, 6.899, 7.154], [2.892, 5.455, 8.732], [7.207, 5.324, 6.216], [6.329, 1.392, 11.27], [1.776, 2.365, 12.464], [3.176, 2.701, 13.229], [1.765, 1.032, 11.57], [0.659, 5.401, 15.416], [0.735, 0.33, 21.206], [9.479, 8.435, 23.216], [6.172, 4.272, 19.099], [6.006, 8.055, 17.836], [2.482, 1.746, 21.69], [9.611, 9.555, 19.17], [7.679, 9.244, 17.672], [5.984, 0.376, 23.161], [0.586, 9.104, 17.034], [9.48, 6.995, 21.693], [6.214, 4.834, 14.164], [0.702, 1.273, 17.968], [7.746, 5.47, 19.157], [4.231, 8.109, 21.402], [2.469, 6.39, 19.431], [9.588, 2.51, 17.895], [2.435, 9.474, 19.026], [4.232, 9.582, 22.791], [7.743, 5.581, 21.207], [2.482, 0.377, 23.162], [7.728, 8.107, 21.405], [2.432, 2.474, 17.817], [2.729, 1.569, 19.594], [2.144, 1.746, 15.742], [5.978, 8.435, 23.219], [4.231, 2.86, 21.399], [5.983, 5.625, 23.162], [4.232, 4.332, 22.79], [0.614, 5.523, 19.096], [9.243, 1.615, 19.631], [9.484, 5.626, 23.166], [2.482, 5.627, 23.164], [2.482, 8.437, 23.217], [7.743, 0.329, 21.207], [0.734, 5.579, 21.207], [9.484, 0.375, 23.164], [9.42, 8.136, 17.701], [2.409, 4.384, 16.008], [7.732, 2.858, 21.404], [0.451, 6.449, 17.339], [9.269, 4.296, 18.754], [4.459, 6.657, 17.536], [0.731, 8.108, 21.406], [6.018, 6.779, 19.57], [4.35, 5.481, 19.082], [2.48, 6.997, 21.692], [5.979, 6.996, 21.693], [0.732, 9.582, 22.792], [6.339, 7.674, 15.743], [7.086, 3.992, 16.538], [7.583, 5.524, 10.955], [4.236, 0.333, 21.206], [9.484, 3.185, 23.214], [7.732, 9.581, 22.792], [5.98, 3.186, 23.215], [0.735, 2.858, 21.402], [0.734, 4.331, 22.791], [7.692, 0.194, 19.111], [2.484, 3.186, 23.216], [7.756, 6.623, 17.536], [7.294, 5.779, 15.56], [5.981, 1.748, 21.691], [9.461, 6.809, 19.546], [5.952, 9.479, 19.413], [7.735, 4.331, 22.791], [4.213, 10.531, 19.125], [5.973, 1.539, 19.492], [5.839, 2.798, 17.758], [9.483, 1.744, 21.69], [4.233, 5.582, 21.205], [1.186, 3.769, 18.574], [-0.045, 3.312, 16.034], [4.474, 0.258, 15.538], [5.809, 4.347, 12.074], [1.304, 5.07, 13.587], [-0.091, 9.665, 15.373], [4.501, 9.323, 17.347], [7.34, 9.032, 14.922], [6.599, 0.234, 14.974], [1.618, 7.183, 15.077], [0.802, 10.372, 19.228], [4.264, 1.32, 17.532], [8.988, 8.541, 15.631], [4.085, 4.666, 10.941], [3.371, 3.283, 14.948], [7.726, 1.662, 17.568], [2.581, 8.001, 17.152], [3.138, 9.112, 15.13], [7.079, 2.531, 14.535], [3.998, 3.78, 18.13], [5.013, 2.573, 15.504]]}, "run_times": ["melt and quench of 2 cells with the learned potential PET-MAD, 64 runs (164 atoms): 2,057 to 6,006 s each on 4 vCPUs (AMD EPYC, Intel Xeon).", "r²SCAN relaxation in VASP, 128 runs (164 atoms): 803 to 10,857 s each on 16 vCPUs (AMD EPYC, Intel Xeon).", "HSE06 single point in VASP, 4 runs (164 atoms): 1,574 to 2,315 s each on 16 vCPUs (AMD EPYC, Intel Xeon)."]}